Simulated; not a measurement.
{"formula": "SrPdTeO6", "space_group": "P312", "property": "lattice thermal conductivity", "of": {"temperature_K": 600}, "method": {"name": "the phonons' Boltzmann equation with three-phonon, four-phonon and isotope scattering, and wave-like tunnelling between branches, on forces from r²SCAN", "program": "The DFT code, phono3py 4.13 and FourPhonon 1.3, with our own scripts for the force constants", "known_error": "In our test of r²SCAN near 300 K on 44 crystals that are bonded in three dimensions, it lay typically 13% above single crystals' measured values and 50% above polycrystals', and one in ten was off by a factor of 2."}, "notes": ["The crystal is taken as perfectly ordered, and any mixing of its elements on one kind of site, as in a solid solution, would usually lower the conductivity, and greatly if their masses differ widely.", "The conductivity is a mean over directions, for the perfect lattice as it is at 0 K, whether or not that survives to this temperature.", "The force constants were fitted to the forces in 158 randomly displaced supercells, with Born charges found by perturbation theory with r²SCAN.", "The strongest bonds set the cubic forces' share, which says little of a loosely held atom.", "The carriers' medians are weighted by the heat that each mode carries, and that of the free path needn't be the product of the other two. These medians follow whichever modes still carry the heat, so more scattering can raise them.", "The carriers' speed along a direction is only its part that way, and the figures that name no direction are of the mean.", "Branches are counted from the lowest at each wavevector.", "The phonons' mesh has 1,089 wavevectors, and a listed mode's share of the heat is that of all its equivalent wavevectors together. The modes nearest Γ also stand for the longer waves that the mesh misses, so their shares, and those of the lowest frequencies, depend on the mesh.", "Tunnelling between branches is in the conductivity, and is left out of the shares of the heat and of the medians.", "Wavevectors q are in the reciprocal axes of the conventional cell.", "The values leave out spin–orbit coupling.", "The remaining notes are on the crystal's structure and ground state.", "In our tests on compounds of Rh, Ir, Pd, Pt or Au with oxygen or a halogen, the gap in r²SCAN was typically 30 to 50% narrower than HSE06's, which may itself be too wide."], "values": {"conductivity_W_per_m_K": 4.8, "conductivity_by_axis_W_per_m_K": {"a": 6.0, "b": 6.0, "c": 2.4}, "isotopically_pure_conductivity_W_per_m_K": 4.8, "conductivity_in_100_nm_grains_W_per_m_K": 3.8, "conductivity_by_axis_within_one_100_nm_grain_W_per_m_K": {"a": 4.8, "b": 4.8, "c": 1.8}, "frequency_below_which_heat_is_carried_in_100_nm_grains_cm-1": {"50%": 85, "90%": 278}, "percent_of_heat_by_the_lowest_three_branches_in_100_nm_grains": 69, "lattice_thermal_diffusivity_mm2_per_s": 1.8, "isochoric_heat_capacity_MJ_per_m3_K": 2.7, "heat_carriers": {"median_free_path_nm": 14, "median_speed_km_per_s": 2.7, "median_lifetime_ps": 5.7, "percent_of_heat_capacity_that_carries_half_the_heat": 2.3}, "heat_carriers_along_the_best_direction": {"median_speed_km_per_s": 2.2, "median_lifetime_ps": 5.6, "percent_of_heat_capacity_that_carries_half_the_heat": 1.5}, "heat_carriers_along_the_worst_direction": {"median_speed_km_per_s": 1.6, "median_lifetime_ps": 6.9, "percent_of_heat_capacity_that_carries_half_the_heat": 0.67}, "frequency_below_which_heat_is_carried_cm-1": {"50%": 78, "90%": 250}, "percent_of_heat_by_frequency_cm-1": {"0 to 50": 24, "50 to 100": 46, "100 to 150": 8, "150 to 200": 10, "200 to 250": 2, "250 to 300": 4, "300 to 350": 4, "over 350": 3}, "percent_of_heat_by_branch": {"1": 19, "2": 25, "3": 31, "4": 2, "5": 1, "6": 3, "7 to 27": 19}, "modes_that_carry_the_most_heat": [{"branch": 3, "at": "q = (1/11, 0, 0)", "equivalent_wavevectors": 6, "frequency_cm-1": 43, "speed_km_per_s": 6.3, "lifetime_ps": 29, "percent_of_heat": 7.8}, {"branch": 3, "at": "q = (1/11, 0, 1/9)", "equivalent_wavevectors": 12, "frequency_cm-1": 51, "speed_km_per_s": 5.5, "lifetime_ps": 7.4, "percent_of_heat": 2.8}, {"branch": 1, "at": "q = (1/11, 0, 1/9)", "equivalent_wavevectors": 12, "frequency_cm-1": 27, "speed_km_per_s": 3.0, "lifetime_ps": 22, "percent_of_heat": 2.4}, {"branch": 3, "at": "q = (1/11, 1/11, 0)", "equivalent_wavevectors": 6, "frequency_cm-1": 72, "speed_km_per_s": 5.8, "lifetime_ps": 12, "percent_of_heat": 2.2}, {"branch": 2, "at": "q = (1/11, 0, 1/9)", "equivalent_wavevectors": 12, "frequency_cm-1": 28, "speed_km_per_s": 3.0, "lifetime_ps": 18, "percent_of_heat": 2.0}, {"branch": 3, "at": "q = (0, 0, 1/9)", "equivalent_wavevectors": 2, "frequency_cm-1": 31, "speed_km_per_s": 4.4, "lifetime_ps": 38, "percent_of_heat": 1.9}, {"branch": 3, "at": "q = (2/11, 0, 1/9)", "equivalent_wavevectors": 12, "frequency_cm-1": 87, "speed_km_per_s": 5.4, "lifetime_ps": 6.8, "percent_of_heat": 1.9}, {"branch": 3, "at": "q = (2/11, 0, 0)", "equivalent_wavevectors": 6, "frequency_cm-1": 84, "speed_km_per_s": 5.7, "lifetime_ps": 9.7, "percent_of_heat": 1.6}], "heat_capacity_weighted_anharmonic_linewidth_percent_of_frequency": 1.7, "cubic_forces_at_classical_thermal_displacements_percent_of_harmonic": 19, "four_phonon_percent_of_heat_carrying_phonons_scattering": 10, "tunnelling_percent_of_conductivity": 6}, "structure": {"cell": {"a": 5.193, "c": 5.425}, "sites": [["Sr", "1a", 0, 0, 0], ["Pd", "1d", "1/3", "2/3", 0.5], ["Te", "1f", "2/3", "1/3", 0.5], ["O", "6l", 0.3756, 0.0094, 0.7004]], "relaxed_in": "r²SCAN", "starting_structure": "a calculated one, made by putting other elements into a structure from the Materials Project or the Crystallography Open Database and relaxing it with the learned potential PET-OMat"}, "ground_state": {"method": "r²SCAN", "program": "dft", "energy_above_hull_meV_per_atom": 0, "magnetic_order": "none"}, "notes_on_the_results": {"notes": ["The conductivity would be 11% higher without four-phonon scattering, and 1% higher in the relaxation-time approximation.", "Our own correction for the longest sound waves, which phono3py's mesh samples poorly, gives 8% of the conductivity.", "The grains' walls are taken to scatter every phonon. The conductivity in grains includes 0.27 W/(m K) of tunnelling, which was calculated again with the walls' scattering added to the modes' widths. The values by axis within one grain include tunnelling.", "Tunnelling isn't calculated again for the mean values without four-phonon scattering and with one isotope of each element, but is held at 0.27 W/(m K).", "By the fitted force constants, the lowest optical mode at Γ is 127 cm⁻¹, moving the atoms mostly perpendicular to c, with 78% of its kinetic energy on Sr; and the lowest mode of the waves that double the cell, at L, is 59 cm⁻¹, moving the atoms mostly perpendicular to c, with 37% of its kinetic energy on Sr, 26% on Te, 21% on O and 17% on Pd. A mode can be low because its atoms are heavy, so these shares needn't show which atom is held most loosely.", "A separate calculation of its harmonic spectrum, by frozen waves, found no imaginary mode at its own wavevectors."]}, "run_times": {"this_property": ["Drawing of randomly displaced supercells: 1 s on 4 vCPUs (Intel Xeon).", "r²SCAN single point, 160 runs: from 9 s (27 atoms, 12 k-points) to 30 s (45 atoms, 9 k-points) on 4 vCPUs (AMD EPYC), summing to 49 min.", "r²SCAN single point, 2 runs (45 atoms, 12 k-points): 13 to 14 s each on 16 vCPUs (AMD EPYC).", "r²SCAN DFPT permittivity and Born charges with their ground state (9 atoms, 150 k-points, further k-points of its own for the field's response): 8 s on 16 vCPUs (AMD EPYC).", "phono3py and FourPhonon, phonon Boltzmann transport with three-phonon scattering and randomly sampled four-phonon processes, after a fit of force constants to given forces (9 atoms, 1,089 three-phonon q-points): 5.8 min on 16 vCPUs (AMD EPYC).", "Together these used 4.9 vCPU-hours."]}}